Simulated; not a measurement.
{"formula": "Rb3Pb2PaSe6", "space_group": "C2/m", "property": "relaxed structure and formation energy", "method": {"name": "r²SCAN+rVV10", "program": "dft", "known_error": "On compounds of Pa to Cm in our tests, with or without rVV10, it missed over 50 measured formation enthalpies by 0.07 to 0.08 eV per atom and 147 volumes by 2.2% on average. Its competing phases and elements may have used any of our builds. Put on one zero, their energies agreed within 0.13 meV per atom in nine of ten, but about one magnetic run in fifty ended in another state."}, "notes": ["A learned potential took the relaxation's first steps, and DFT finished it. No distortion of lower symmetry was looked for, except any that an order of spins or orbitals brings, so the crystal may be unstable against one.", "The values with spin–orbit coupling rest on a further run, with no atom moved. All the others leave it out. With Pa to Cm we haven't tested the coupling's effect on the formation energy against measurement, and it can differ much between functionals and between programs.", "The hull is built from a list of measured and predicted phases of these elements, in the same method. Most of those were relaxed by a learned potential and then loosely by DFT, which in a few left the potential's cell as it was.", "In our tests the cohesive energies of Th to Cm missed by up to 1 eV per atom.", "Without spin–orbit coupling, which lowers free atoms of Tl, Pb, Bi and Po, the cohesive energy is too high.", "A label such as Rb1 counts that element's sites, in the structure's order.", "The formation energy is relative to bcc Rb, fcc Pb, tetragonal Pa and trigonal Se.", "Our list of phases has no other structure of this formula, so none was compared.", "Few compounds of Pa have been made, so a missing competing phase is likelier than usual.", "Protactinium has no stable isotope, so this crystal is radioactive.", "Without spin–orbit coupling, the gap in r²SCAN+rVV10 of a compound of Pb, Bi or Po can be far wider than the real one, as it is in PbTe and Bi₂Te₃.", "With spin–orbit coupling a gap in r²SCAN+rVV10 is usually too narrow, so it needn't be nearer the real one than the gap without."], "values": {"formation_energy_eV_per_atom": -1.324, "energy_above_hull_meV_per_atom": 0, "cohesive_energy_eV_per_atom": 3.97, "band_gap_eV": 1.6, "gap_is_direct": false, "least_direct_gap_eV": 1.62, "density_g_per_cm3": 5.9, "volume_Å3_per_atom": 32.29, "magnetic_order": "none", "formation_energy_with_spin_orbit_eV_per_atom": -1.292, "band_gap_with_spin_orbit_eV": 1.42, "least_direct_gap_with_spin_orbit_eV": 1.48, "dimensions_of_bonding": 3, "is_polar": false, "nearest_neighbours_Å": {"Pa–Se": 2.8, "Pb–Se": 3.07, "Rb–Se": 3.37}, "neighbours": {"Rb1": "6 Se (4 at 3.37 and 2 at 3.58 Å) [RbSe₆ octahedron, angles 73 to 107°]", "Rb2": "6 Se (2 at 3.37, 2 at 3.43 and 2 at 3.50 Å) [RbSe₆ octahedron, angles 72 to 104°]", "Pb": "6 Se (2 at 3.07 and 4 at 3.08 Å) [PbSe₆ octahedron, angles 78 to 97°]", "Pa": "6 Se at 2.80 Å [PaSe₆ octahedron]", "Se1": "1 Pa at 2.80 Å, 2 Pb at 3.08 Å and 3 Rb (2 at 3.43 and 1 at 3.58 Å)", "Se2": "1 Pa at 2.80 Å, 2 Pb at 3.07 and 3.08 Å and 3 Rb (2 at 3.37 and 1 at 3.50 Å)"}, "lowest_mixture_of_other_formulas": [{"formula": "Rb3PaSe4", "space_group": "P2/c", "share_of_atoms": 0.667, "formation_energy_eV_per_atom": -1.59, "structure_is_by_analogy": true}, {"formula": "PbSe", "space_group": "Fm-3m", "share_of_atoms": 0.333, "formation_energy_eV_per_atom": -0.669, "structure_is_from": "the Materials Project"}], "energy_above_that_mixture_meV_per_atom": -41}, "structure": {"cell": {"a": 7.599, "b": 13.12, "c": 8.168, "beta": 107.89}, "sites": [["Rb", "2a", 0, 0, 0], ["Rb", "4g", 0, 0.323, 0], ["Pb", "4h", 0, 0.165, 0.5], ["Pa", "2d", 0, 0.5, 0.5], ["Se", "4i", 0.2648, 0, 0.7056], ["Se", "8j", 0.2196, 0.3471, 0.7011]], "relaxed_in": "r²SCAN+rVV10", "before_relaxation": {"source": "a calculated one from the Alexandria database", "space_group": "C2/m", "cell": {"a": 7.695, "b": 13.302, "c": 8.287, "beta": 107.99}, "sites": [["Rb", "2a", 0, 0, 0], ["Rb", "4g", 0, 0.3251, 0], ["Pb", "4h", 0, 0.1654, 0.5], ["Pa", "2d", 0, 0.5, 0.5], ["Se", "4i", 0.2647, 0, 0.7015], ["Se", "8j", 0.2184, 0.3479, 0.6994]]}}, "notes_on_the_results": {"notes": ["Through its 6 Se, Pb shares edges with 3 Pb and 3 Pa. Through its 6 Se, Pa shares edges with 6 Pb. That count leaves out Rb.", "No moments survive from a start with parallel spins.", "The band gap is indirect, from the zone-boundary point k = (0, 0, 0.5) to the zone-boundary point k = (0, 1, 0.5). The least direct gap lies at the zone-boundary point k = (0, 0, 0.5). Here k is in the reciprocal axes of the conventional cell."]}, "run_times": {"relaxation_and_ground_state": ["The learned potential PET-MAD, first guess at the structure, which DFT may not use (12 atoms): 8 s on 4 vCPUs (AMD EPYC).", "r²SCAN+rVV10 single point, 2 runs (12 atoms, 3×3×3 k-mesh): 21 s and 30 s (spin-polarised) on 4 vCPUs (Intel Xeon).", "r²SCAN+rVV10 single point (12 atoms, 96 k-points): 16 s on 16 vCPUs (Intel Xeon).", "r²SCAN+rVV10 relaxation (12 atoms, 3×3×3 k-mesh, 5 steps): 12 s on 16 vCPUs (Intel Xeon).", "r²SCAN+rVV10 single point with band energies, 2 runs (12 atoms, 3×3×3 k-mesh): 12 s (bands at 46 k-points) and 25 s (bands at 73 k-points) on 16 vCPUs (Intel Xeon).", "r²SCAN+rVV10+SOC single point with band energies, 2 runs (12 atoms, 3×3×3 k-mesh): 18 s (with a search for the band edges over many further k-points) and 24 s (bands at 11 k-points) on 16 vCPUs (Intel Xeon).", "Together these used 32 vCPU-minutes."]}}